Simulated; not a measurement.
{"formula": "Sr3BiO6", "space_group": "R-3", "property": "band gap", "method": {"name": "HSE06, without phonons or spin–orbit coupling", "program": "dft", "known_error": "We have no test on such magnets, and in our tests on 44 magnetic insulators of 3d metals HSE06 missed the measured gap by 0.7 eV on average."}, "notes": ["The least direct gap is taken within one spin.", "HSE06 with spin–orbit coupling isn't set up here for magnets.", "Spin–orbit coupling, which is left out, may change this gap.", "Coordinates of k are in the reciprocal axes of the conventional cell.", "The remaining notes are on the crystal's structure and ground state.", "r²SCAN can give a metal moments that are too large, or that the real one lacks, and can choose the wrong order."], "caution": "The crystal's structure or ground state is in some doubt; see the notes after the results.", "structure": {"cell": {"a": 6.211, "c": 14.778}, "sites": [["Sr", "3a", 0, 0, 0], ["Sr", "6c", 0, 0, 0.2706], ["Bi", "3b", 0, 0, 0.5], ["O", "18f", 0.0408, 0.2891, 0.5846]], "relaxed_in": "r²SCAN", "starting_structure": "a calculated one from the Alexandria database"}, "values": {"band_gap_eV": 0.34, "gap_type": "indirect", "valence_top_at": "zone-boundary point k = (0, 0, 1.5)", "conduction_bottom_at": "Γ", "least_direct_gap_eV": 0.47, "least_direct_gap_at": "zone-boundary point k = (0, 0.5, 1)", "band_gap_with_spin_orbit_eV": null, "sizes_of_the_largest_moments_within_atomic_spheres_μB": {"O": 0.17}}, "ground_state": {"method": "r²SCAN", "program": "dft", "energy_above_hull_meV_per_atom": 111, "band_gap_eV": 0.0, "band_gap_with_spin_orbit_eV": 0.0, "magnetic_order": "ferromagnetic", "kind_of_order_is_decided_in_this_method": false}, "notes_on_the_results": {"notes": ["Both edges belong to the minority spin.", "The remaining notes are on the crystal's structure and ground state.", "Another structure of this formula, one from Alexandria in space group R-3 too but with its atoms arranged differently, lies 19 meV per atom below the crystal.", "The crystal's carriers and moments are those of holes in its anions' p bands. A functional without exact exchange spreads such holes too far, and so can a hybrid on the same symmetric structure. A real crystal would probably trap them, on single anions or in bonds between two, and not be a magnetic metal."]}, "run_times": {"this_property": ["HSE06 single point with band energies, 2 runs (10 atoms, 98 k-points, spin-polarised): 52 s (bands at 8 k-points) and 91 s (bands at 9 k-points) on 16 vCPUs."]}}